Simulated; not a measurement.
{"formula": "Ag2CdSiSe4", "space_group": "I-42m", "property": "point defect", "of": {"defect": "Ag on Cd's site"}, "method": {"name": "DD-RSH-CAM supercell at one k-point, with the atoms held where r²SCAN+rVV10 left them after a search in PBEsol, and corrected for its size", "program": "VASP 6.6.1, with our DFT code for the band gap and the permittivities, and pydefect 0.10.1 for the correction", "known_error": "This sort of defect wasn't checked systematically, but donors' levels deeper than 0.1 eV were 0.4 eV from measured ones on average, and anion vacancies' 0.2 eV."}, "notes": ["Charges from +3 to −3 were calculated, in a supercell of 48 atoms whose images lie 11.0 Å apart. There, at one mean-value k-point, away from Γ, VASP relaxed 21 defect structures with PBEsol, and then, with r²SCAN+rVV10, the best at each charge that the defect held. A relaxation stops, often at its first step in the second functional, once it is predicted to gain under 4 meV more in the first or 8 meV in the second, and that gain is counted. One that runs out of steps may have up to 50 meV left. The size correction (after Kumagai and Oba) uses a static permittivity of 9.1 to 10.7 by axis.", "VASP then ran DD-RSH-CAM on three of the defect's structures and on the perfect cell, with the atoms held. Those are the states that were stable in r²SCAN or might become so, with any other spin that lay lowest in PBEsol but that neither of the two could hold, and the hybrid hasn't tested any other charge. The valence-band top is the perfect cell's highest level, moved by r²SCAN's step from its k-point to the true top, and the gap of 1.8 eV is DD-RSH-CAM's by our DFT code. DD-RSH-CAM's share of exact exchange falls from 100% at short range to 14% at long range, which is the inverse of the crystal's electronic permittivity, and is half way between at 0.4 Å.", "Where Ag has a partly filled d or f shell, its levels are less sure, since its structures and spins come from semilocal functionals, and a hybrid too can misplace such a shell.", "Only the nearest neighbours are listed, so longer bonds may be left out.", "The remaining notes are on the crystal's structure and ground state.", "Another structure of this formula, one from our own calculations in space group I-4, lies 12 meV per atom below the crystal.", "r²SCAN+rVV10 puts Cu's and Ag's filled d levels too high, so such a compound's gap is typically 0.6 to 1.1 eV too narrow, and can close."], "caution": "Some of these results are doubtful; see the notes after them.", "structure": {"cell": {"a": 5.805, "c": 12.01}, "sites": [["Ag", "4d", 0, 0.5, 0.25], ["Cd", "2a", 0, 0, 0], ["Si", "2b", 0, 0, 0.5], ["Se", "8i", 0.2217, 0.2217, 0.3846]], "relaxed_in": "r²SCAN+rVV10", "starting_structure": "a calculated one, made by putting other elements into a structure from the Materials Project or the Crystallography Open Database and relaxing it with the learned potential PET-OMat"}, "values": {"host_band_gap_eV": 1.8, "stable_charges": [0, -1], "transition_levels": [{"charges": "0/-1", "above_valence_band_eV": null, "below_conduction_band_eV": null}]}, "ground_state": {"method": "r²SCAN+rVV10", "program": "our DFT code", "energy_above_hull_meV_per_atom": 30, "magnetic_order": "none"}, "notes_on_the_results": {"notes": ["A carrier that is widely spread in r²SCAN isn't shown to be localised in the hybrid. In so small a cell its exchange with itself and the size correction then make its level too deep, so that isn't settled. In our tests such acceptors came out 0.15 to 0.35 eV deeper than measured.", "As the Fermi level rises through the gap, the defect's charge goes from 0 to −1. (0/−1) isn't settled, and came out 0.28 eV above the valence-band top and 1.52 eV below the conduction-band bottom. No positive state was found to be stable in the gap (though the crossing (+1/0) lies only 0.07 eV inside the valence band).", "Counting from the valence-band top, the study from r²SCAN+rVV10's energies, in HSE06's gap of 1.4 eV, has (0/−1) shallow, about 0.1 eV from the valence-band top by a hydrogen-like model. Not all of that study's levels are settled.", "At a charge of −1, it has 4 Se at 2.64 Å, where Cd had 4 Se at 2.67 Å. At a charge of 0, with one unpaired electron and 50% of the atoms' spin on five Se and one Ag, it has 4 Se at 2.61 to 2.64 Å, where Cd had 4 Se at 2.67 Å."]}, "run_times": {"this_property": ["Our DFT code, r²SCAN DFPT permittivity and Born charges with their ground state (8 atoms, 147 k-points, 8×8×8 k-mesh for the density and further k-points of its own for the field's response): 89 s on 16 vCPUs (AMD EPYC).", "Our DFT code, RPA@r²SCAN dielectric matrix at one q-point with its ground state (8 atoms, 4 k-points, 844 empty bands, 150 eV screening cutoff): 20 s on 16 vCPUs (AMD EPYC).", "Our DFT code, DD-RSH-CAM single point (8 atoms, 75 k-points): 52 s on 16 vCPUs (AMD EPYC).", "Our DFT code, DD-RSH-CAM's screened stand-in single point with band energies (8 atoms, 75 k-points, bands at 2 k-points): 78 s on 16 vCPUs (Intel Xeon).", "Our DFT code, r²SCAN single point, 2 runs (8 atoms): 8 s (200 k-points) and 9 s (75 k-points) on 4 vCPUs.", "Our DFT code, r²SCAN single point with band energies, 3 runs (8 atoms): from 7 s (5×5×5 k-mesh, bands at 4 k-points) to 16 s (147 k-points, bands at 71 k-points) on 4 vCPUs, summing to 34 s.", "Our DFT code, HSE06 single point with band energies (8 atoms, 75 k-points, bands at 2 k-points): 79 s on 16 vCPUs (Intel Xeon).", "Our DFT code, r²SCAN DFPT Γ-point phonons, permittivity and Born charges with their ground state (8 atoms, 147 k-points, 8×8×8 k-mesh for the density and further k-points of its own for the field's response): 8.8 min on 4 vCPUs (Intel Xeon Platinum 8259CL).", "pydefect, finite-size charge corrections, 26 runs: 2 to 5 s each on 4 vCPUs, summing to 76 s.", "Its runs, timed or not, include those on the perfect crystal, and the semilocal search for the defect's structures."]}}